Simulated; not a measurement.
{"film": "amorphous In–Ga–Zn oxide (In:Ga:Zn = 1:2:1)", "defect": "an oxygen vacancy", "method": "Plane-wave PAW DFT in VASP 6.6.1, with the potentials In_d, Ga_d_GW, Zn, O and H, at 450 eV, in a periodic amorphous cell of about 72 metal atoms, made self-consistent at the one k-point (¼, ¼, ¼). Each run begins with a rough one in PBEsol, which in a charged cell gives a BRMIX warning, as it starts from neutral atoms. Every run is a single point at a structure that r²SCAN relaxed in our DFT code, in a cell that a learned potential had quenched. A defect's structure is a minimum from a search about one site. It needn't be the lowest there, nor its charge the stable one. The cell has one defect for about 100 O, and a uniform background cancels any charge. Its O are matched to the perfect film's by the least movement, which also names any vacant site, and a distance from the defect is from the nearest of that site and its H. r²SCAN and LAK are meta-GGAs, and HSE06 is a screened hybrid. A hyperfine coupling, as ESR or ENDOR sees it, is between the cell's one unpaired electron and a nucleus, with the atoms at rest, scalar relativity and no spin–orbit coupling. It has an isotropic (Fermi contact) part and a dipolar one, and its principal values include both. The core's polarisation is included for O, and left out for the metals. The nuclear g-factors are 5.586 for ¹H, −0.758 for ¹⁷O, 1.231 for ¹¹⁵In, 1.344 for ⁶⁹Ga and 0.350 for ⁶⁷Zn, from PySCF's table. An atom's spin is that within its own sphere, so the atoms' spins add up to less than one, and H's small sphere holds only about 37% of a neutral H atom's. The spread is the share of the atoms over which the spin lies, by the participation ratio of their spins' sizes. The pattern's standard deviation is that in field of all the ESR lines together, resolved splittings included, from the couplings of all the cell's In, Ga and H, taken as those isotopes, over all directions, at a g of 2 and in a much greater field. It isn't one line's width, and where one nucleus gives most of it, ESR may see separate lines. In, Ga and Zn count as bonded to O within 2.65, 2.35 and 2.5 Å, and to H within 2.45, 2.2 and 2.25, and H to O within 1.3.", "film's_making": "The film is modelled by 8 cubic, periodic and stoichiometric cells of 171 atoms, with no surface and no hydrogen of their own. A learned potential cooled each from a melt, at 10 K/ps from 1,900 to 700 K, at no pressure. r²SCAN relaxed the cells to zero pressure, though a cube keeps a shear stress of about 1 GPa, and aged them: it put a vacancy (neutral, and +2) or a proton at each O, or a hydride beside each metal atom, relaxed, undid that and relaxed again, and kept any form that was over 0.04 eV lower with no O–O or metal–metal bond. A wider search can still find lower ones. A sputtered or ALD film isn't made so, and its structure may differ.", "known_errors": "Such a form is almost never the stable one, and many sites have none. Of about 2,100, 99% lay over the mean of the two neighbouring charges in HSE06, and a neutral H atom by 1.7 to 3.2 eV. In eight small radicals in r²SCAN, each element's largest principal values were on average within 3% of those of PySCF with all electrons. In another, whose spin lies in a p orbital of O, r²SCAN's isotropic part there was 50% too large, and HSE06's 4%. At a Zn with spin in its d shell, the core's term that is left out can exceed the isotropic coupling. In six defects' cells in r²SCAN, four k-points moved the largest isotropic coupling by at most 3%, though in three the gap closed, so a larger cell, which wasn't tried, might not hold the electron so. LAK's and HSE06's values are at r²SCAN's structure, and would differ at their own. No second code has repeated a film.", "lab_check": "Against the largest principal values at ten nuclei, of interstitial Zn in ZnSe, H in CaF₂, muonium in MgO and the radicals ZnH, GaO and InO, HSE06's median miss was 5%, with eight within 30%, which passes our bars of 15% and three quarters. r²SCAN's was 5%, and LAK's 6%. But the only Ga and In among them, in GaO and InO, were 46 and 68% too small in HSE06, 30 and 44% in r²SCAN, and 10 and 12% in LAK. We found no measured coupling of a vacancy, or in a film.", "series": "Hyperfine couplings: oxygen vacancies in amorphous In–Ga–Zn oxide (In:Ga:Zn = 1:2:1)", "cell": {"name": "cell 6, site 110", "atoms_with_no_defect": "In18 Ga36 Zn18 O99", "side_Å": 13.02, "film's_density_g/cm³": 5.66}, "charge": "+1", "metals_about_the_vacant_site_in_the_perfect_film": "InGaZn", "atoms_within_4_Å_of_the_defect_or_described_below,_by_their_numbers_in_this_cell,_xyz_in_Å": "the vacant site: 0.00 0.00 0.00; O 146: -1.43 0.17 -0.73; Ga 41: -0.91 -1.64 -0.18; Zn 61: 0.52 1.29 -1.48; In 5: 1.94 0.57 1.67; O 111: 0.53 -2.38 -1.14; O 81: 0.72 2.71 -0.19; O 116: -0.94 -2.13 1.56; O 131: 2.41 0.65 -1.72; In 11: -2.67 1.41 0.63; O 82: -1.37 1.65 2.26; O 93: 2.94 -1.29 0.55; Ga 42: -2.71 -0.62 -1.96; In 1: -1.58 -0.55 2.97; O 153: -2.37 -2.25 -1.11; O 79: -0.28 1.20 -3.23; Zn 67: -0.24 3.14 1.45; O 94: 0.57 -0.02 3.45; Ga 30: 2.41 -2.50 -0.76; O 168: -3.28 -0.30 1.71; In 7: 1.53 4.31 -1.25; In 6: 1.69 4.89 3.29", "electrons": "one more than O²⁻, OH⁻, H⁻ and H₂ need", "spin's_spread": {"r²SCAN": 0.03, "LAK": 0.028, "HSE06": 0.023}, "atom_with_the_most_spin_in_its_sphere": {"r²SCAN": "In 5", "LAK": "In 5", "HSE06": "In 5"}, "nuclei,_which_are_any_H_and_the_atoms_with_the_most_spin_or_contact_density": [{"nucleus": "¹¹⁵In of atom 5", "neighbours": "O at 2.16, 2.29, 2.32, 2.39 and 2.52 Å; nearest metal Ga at 3.06 Å", "from_the_defect_Å": 2.62, "in_the_perfect_film": "O at 2.06, 2.07, 2.13, 2.22 and 2.39 Å; nearest metal Zn at 2.96 Å", "moved_from_there_Å": 1.18, "spin_in_s,_p_and_d": {"r²SCAN": "0.217 0.065 0.000", "LAK": "0.234 0.069 -0.004", "HSE06": "0.259 0.063 0.002"}, "isotropic_coupling_MHz": {"r²SCAN": 6941, "LAK": 7212, "HSE06": 7539}, "principal_values_MHz": {"r²SCAN": [6877, 6878, 7067], "LAK": [7141, 7141, 7355], "HSE06": [7472, 7473, 7673]}}, {"nucleus": "¹⁷O of atom 94", "neighbours_(and_how_many_O_each_metal_has)": "Ga at 1.91 Å (4 O), Ga at 1.94 Å (4 O), In at 2.27 Å (6 O), In at 2.32 Å (5 O)", "from_the_defect_Å": 3.5, "in_the_perfect_film": "Ga at 1.85 Å (4 O), Ga at 1.88 Å (4 O), In at 2.23 Å (6 O)", "moved_from_there_Å": 0.04, "spin_in_s,_p_and_d": {"r²SCAN": "0.008 0.050 0.000", "LAK": "0.008 0.054 0.000", "HSE06": "0.009 0.051 0.000"}, "isotropic_coupling_MHz": {"r²SCAN": -78, "LAK": -80, "HSE06": -83}, "principal_values_MHz": {"r²SCAN": [-68, -68, -98], "LAK": [-70, -70, -99], "HSE06": [-72, -72, -104]}}, {"nucleus": "¹⁷O of atom 93", "neighbours_(and_how_many_O_each_metal_has)": "Ga at 1.86 Å (4 O), Ga at 1.92 Å (4 O), Zn at 2.15 Å (4 O), In at 2.39 Å (5 O)", "from_the_defect_Å": 3.26, "in_the_perfect_film": "Ga at 1.90 Å (4 O), Ga at 1.94 Å (4 O), Zn at 2.11 Å (4 O), In at 2.39 Å (5 O)", "moved_from_there_Å": 0.15, "spin_in_s,_p_and_d": {"r²SCAN": "0.007 0.043 0.000", "LAK": "0.007 0.048 0.000", "HSE06": "0.008 0.043 0.000"}, "isotropic_coupling_MHz": {"r²SCAN": -63.8, "LAK": -67.0, "HSE06": -66.8}, "principal_values_MHz": {"r²SCAN": [-55.2, -55.4, -80.9], "LAK": [-58.0, -58.3, -84.7], "HSE06": [-57.9, -58.0, -84.4]}}, {"nucleus": "¹¹⁵In of atom 7", "neighbours": "O at 2.09, 2.14, 2.20, 2.24, 2.24 and 2.34 Å; nearest metal Ga at 2.95 Å", "from_the_defect_Å": 4.74, "in_the_perfect_film": "O at 2.12, 2.14, 2.18, 2.21, 2.28 and 2.30 Å; nearest metal Ga at 2.94 Å", "moved_from_there_Å": 0.08, "spin_in_s,_p_and_d": {"r²SCAN": "0.005 0.002 0.000", "LAK": "0.005 0.002 0.000", "HSE06": "0.005 0.002 0.000"}, "isotropic_coupling_MHz": {"r²SCAN": 140, "LAK": 126, "HSE06": 123}, "principal_values_MHz": {"r²SCAN": [138, 138, 145], "LAK": [123, 123, 131], "HSE06": [120, 120, 127]}}, {"nucleus": "¹¹⁵In of atom 6", "neighbours": "O at 2.16, 2.16, 2.16, 2.18, 2.25 and 2.38 Å; nearest metal Zn at 3.08 Å", "from_the_defect_Å": 6.13, "in_the_perfect_film": "O at 2.13, 2.15, 2.17, 2.17, 2.19 and 2.34 Å; nearest metal Zn at 3.03 Å", "moved_from_there_Å": 0.06, "spin_in_s,_p_and_d": {"r²SCAN": "0.002 0.001 0.001", "LAK": "0.002 0.002 0.001", "HSE06": "0.002 0.002 0.001"}, "isotropic_coupling_MHz": {"r²SCAN": 72.2, "LAK": 59.1, "HSE06": 64.6}, "principal_values_MHz": {"r²SCAN": [70.0, 70.1, 76.6], "LAK": [56.8, 56.9, 63.7], "HSE06": [62.2, 62.4, 69.3]}}, {"nucleus": "¹¹⁵In of atom 1", "neighbours": "O at 2.13, 2.13, 2.21, 2.21, 2.27 and 2.32 Å; nearest metal Ga at 3.04 Å", "from_the_defect_Å": 3.41, "in_the_perfect_film": "O at 2.15, 2.15, 2.19, 2.23, 2.27 and 2.30 Å; nearest metal Ga at 3.01 Å", "moved_from_there_Å": 0.06, "spin_in_s,_p_and_d": {"r²SCAN": "0.002 -0.001 0.000", "LAK": "0.002 -0.001 0.000", "HSE06": "0.002 0.000 0.000"}, "isotropic_coupling_MHz": {"r²SCAN": 72.9, "LAK": 54.0, "HSE06": 55.1}, "principal_values_MHz": {"r²SCAN": [72.7, 73.0, 73.1], "LAK": [53.8, 54.1, 54.2], "HSE06": [54.8, 54.9, 55.5]}}], "ESR_pattern's_standard_deviation_mT": {"whole": {"r²SCAN": 712.6, "LAK": 740.3, "HSE06": 773.8}, "without_the_nucleus_that_adds_most": {"r²SCAN": 21.8, "LAK": 18.1, "HSE06": 17.7}}, "run_times": ["r²SCAN single point with spin, and hyperfine couplings, in VASP (170 atoms): 2,840 s on 16 vCPUs (AMD EPYC).", "LAK single point with spin, and hyperfine couplings, in VASP (170 atoms): 2,146 s on 16 vCPUs (Intel Xeon).", "HSE06 single point with spin, and hyperfine couplings, in VASP (170 atoms): 4,582 s on 32 vCPUs (Intel Xeon)."]}